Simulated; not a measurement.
{"formula": "Sr3AlAs3", "space_group": "Pnma", "property": "relaxed structure and formation energy", "method": {"name": "r²SCAN+rVV10", "program": "dft"}, "notes": ["A learned potential took the relaxation's first steps, and DFT finished it. No distortion of lower symmetry was looked for, except any that an order of spins or orbitals brings, so the crystal may be unstable against one.", "The hull is built from a list of measured and predicted phases of these elements, in the same method. Most of those were relaxed by a learned potential and then loosely by DFT, which in a few left the potential's cell as it was.", "A label such as Sr1 counts that element's sites, in the structure's order.", "The formation energy is relative to fcc Sr (ferromagnetic in r²SCAN+rVV10, unlike the real metal; the moments lower that metal by about 8 meV per Sr atom), fcc Al and grey As."], "caution": "Some of these results are doubtful; see the notes after them.", "values": {"formation_energy_eV_per_atom": -1.264, "energy_above_hull_meV_per_atom": 14, "cohesive_energy_eV_per_atom": 3.94, "band_gap_eV": 0.92, "gap_is_direct": true, "least_direct_gap_eV": 0.92, "density_g_per_cm3": 4.37, "volume_Å3_per_atom": 27.95, "magnetic_order": "none", "dimensions_of_bonding": 3, "is_polar": false, "nearest_neighbours_Å": {"Al–As": 2.5, "Sr–As": 3.03}, "neighbours": {"Sr1": "6 As (3 at 3.10, 2 at 3.29 and 1 at 3.36 Å) [SrAs₆ octahedron, angles 81 to 96°]", "Sr2": "5 As (2 at 3.03, 1 at 3.16 and 2 at 3.17 Å) [SrAs₅ square pyramid; 1 more As at 3.90 Å]", "Sr3": "6 As (5 at 3.07 to 3.31 and 1 at 3.82 Å) and 3 Al (2 at 3.74 and 1 at 3.80 Å) [SrAs₆ octahedron, uneven bonds, angles 83 to 99°]", "Al": "4 As (1 at 2.50, 1 at 2.52 and 2 at 2.61 Å) [AlAs₄ tetrahedron, angles 105 to 113°]", "As1": "2 Al at 2.61 Å (113° apart) and 5 Sr at 3.15 to 3.36 Å", "As2": "1 Al at 2.50 Å and 6 Sr (2 at 3.03, 3 at 3.10 and 1 at 3.82 Å)", "As3": "1 Al at 2.52 Å and 6 Sr (2 at 3.07, 2 at 3.17 and 2 at 3.29 Å)"}, "shortest_distances_of_other_pairs_Å": {"Sr–Al": 3.29, "Sr–Sr": 3.65}, "lowest_mixture_of_other_formulas": [{"formula": "Sr3Al2As4", "space_group": "C2/c", "share_of_atoms": 0.643, "formation_energy_eV_per_atom": -1.171, "structure_is_from": "the Materials Project"}, {"formula": "Sr3As2", "space_group": "Pnma", "share_of_atoms": 0.357, "formation_energy_eV_per_atom": -1.357, "structure_is_by_analogy": true}], "energy_above_that_mixture_meV_per_atom": -27}, "measured": ["Measured on Sr3AlAs3 (orthorhombic): density 4.29 g/cm³ (200 K, from X-ray cell).", "Measured on Sr3AlAs3 (Cmce): volume 28.48 Å³/atom (200 K, diffraction)."], "structure": {"cell": {"a": 12.951, "b": 4.364, "c": 13.847}, "sites": [["Sr", "4c", 0.0761, 0.25, 0.105], ["Sr", "4c", 0.2752, 0.25, 0.292], ["Sr", "4c", 0.3612, 0.25, -0.0018], ["Al", "4c", 0.0593, 0.25, 0.7043], ["As", "4c", 0.0379, 0.25, 0.3454], ["As", "4c", 0.0934, 0.25, 0.8817], ["As", "4c", 0.2348, 0.25, 0.6261]], "relaxed_in": "r²SCAN+rVV10", "before_relaxation": {"source": "a guess, made by putting other elements into another crystal's structure, and relaxing or resizing it with learned potentials", "space_group": "Pnma", "cell": {"a": 12.985, "b": 4.381, "c": 13.935}, "sites": [["Sr", "4c", 0.0777, 0.25, 0.1046], ["Sr", "4c", 0.2763, 0.25, 0.2937], ["Sr", "4c", 0.3631, 0.25, 0.0004], ["Al", "4c", 0.0573, 0.25, 0.7053], ["As", "4c", 0.0392, 0.25, 0.3446], ["As", "4c", 0.0915, 0.25, 0.8816], ["As", "4c", 0.2329, 0.25, 0.6274]]}}, "notes_on_the_results": {"notes": ["Through its 6 As, Sr1 shares faces with 2 Sr, edges with 5 Sr and 2 Al, and corners with 13 Sr (Sr–As–Sr 117 to 158°) and 3 Al. Through its 5 As, Sr2 shares a face with 1 Sr, edges with 6 Sr and 2 Al, and corners with 9 Sr (Sr–As–Sr 117 to 158°) and 2 Al. Through its 6 As, Sr3 shares a face with 1 Sr, edges with 7 Sr and 3 Al, and corners with 10 Sr (Sr–As–Sr 125 to 153°) and 3 Al. Through its 4 As, Al shares edges with 7 Sr, and corners with 8 Sr and 2 Al (Al–As–Al 113°).", "The crystal lies 14 meV per atom above another structure of this formula, a measured one (COD 1540506) in space group Cmce. That structure has a formation energy of −1.278 eV per atom and 28.4 Å³ per atom, and is listed with 28 atoms in its primitive cell. On its own mesh of k-points, that structure's gap is 1.3 eV in r²SCAN+rVV10.", "The relaxed crystal is itself among the listed phases, one built by analogy with a form of Ca₃AlAs₃.", "No moments survive from a start with parallel spins.", "The band gap is direct, at Γ.", "At its size, the gap in r²SCAN+rVV10 is typically 20 to 40% too narrow, by our tests, and can be under half the real one."], "on_the_method": {"known_error": "On compounds with a large volume per atom in our tests, it missed measured formation enthalpies by 0.06 eV per atom and volumes by 1.7% on average. Its competing phases and elements may have used any of our builds. Put on one zero, their energies agreed within 0.13 meV per atom in nine of ten, but about one magnetic run in fifty ended in another state."}}, "run_times": {"relaxation_and_ground_state": ["The learned potential PET-MAD, first guess at the structure, which DFT may not use (28 atoms): 15 s on 4 vCPUs (AMD EPYC).", "r²SCAN+rVV10 single point, 2 runs (28 atoms): 16 s (48 k-points) and 17 s (12 k-points, spin-polarised) on 16 vCPUs (AMD EPYC).", "r²SCAN+rVV10 relaxation (28 atoms, 32 k-points, 6 steps): 28 s on 16 vCPUs (AMD EPYC).", "r²SCAN+rVV10 single point with band energies, 2 runs (28 atoms, 32 k-points): 19 s (bands at 4 k-points) and 44 s (bands at 66 k-points) on 16 vCPUs (AMD EPYC).", "Together these used 34 vCPU-minutes."]}}